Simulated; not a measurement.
{"formula": "AgCu2PS4", "space_group": "I-42m", "property": "effective masses", "method": {"name": "r²SCAN without spin–orbit coupling or phonons, as the bare bands' conductivity masses, averaged over each edge's carriers at 300 K", "program": "The DFT code and BoltzTraP2 26.3.1", "known_error": "In our tests against HSE06 with spin–orbit coupling, r²SCAN's mean masses were 8% off for the electrons of 12 semiconductors and 13% off for the holes of nine, which were mostly too light."}, "notes": ["A carrier's mass is the harmonic mean over directions.", "The distance to the next band is the least at one k-point, among the states within 0.1 eV of the edge.", "Coordinates of k are in the reciprocal axes of the conventional cell.", "The remaining notes are on the crystal's structure and ground state.", "r²SCAN puts Cu's and Ag's filled d levels too high, so such a compound's gap is typically 0.6 to 1.1 eV too narrow, and can close."], "caution": "Some of these results are doubtful; see the notes after them.", "values": {"electron_mass_mₑ": 0.27, "electron_masses_by_direction_mₑ": {"in the ab plane": 0.28, "along c": 0.26}, "electron_density_of_states_mass_mₑ": 0.26, "effective_density_of_conduction_states_at_300_K_per_cm3": 3.2e+18, "conduction_bottom_at": "Γ", "distance_to_the_next_conduction_band_eV": 0.34, "hole_mass_mₑ": 1.0, "hole_masses_by_direction_mₑ": {"in the ab plane": 1.1, "along c": 0.94}, "hole_density_of_states_mass_mₑ": 2.2, "effective_density_of_valence_states_at_300_K_per_cm3": 8.2e+19, "valence_top_at": "zone-boundary point k = (0.5, 0.5, 0)", "distance_to_the_next_valence_band_eV": 0.01}, "structure": {"cell": {"a": 5.503, "c": 9.73}, "sites": [["Ag", "2a", 0, 0, 0], ["Cu", "4d", 0, 0.5, 0.25], ["P", "2b", 0, 0, 0.5], ["S", "8i", 0.2139, 0.2139, 0.3722]], "relaxed_in": "r²SCAN", "starting_structure": "a calculated one from the Alexandria database"}, "ground_state": {"method": "r²SCAN", "program": "dft", "energy_above_hull_meV_per_atom": 0, "magnetic_order": "none"}, "notes_on_the_results": {"notes": ["HSE06 puts the valence top at Γ, so the holes' masses may differ from these."]}, "run_times": {"this_property": ["r²SCAN single point with band energies, 2 runs (8 atoms, 75 k-points): 10 s (bands at 50 k-points) and 10 s (bands at 62 k-points) on 4 vCPUs (AMD EPYC).", "r²SCAN single point with band energies, 4 runs (8 atoms, 75 k-points): from 8 s (bands at 256 k-points) to 12 s (bands at 276 k-points) on 16 vCPUs (AMD EPYC), summing to 39 s.", "BoltzTraP2, band interpolation and Boltzmann transport (8 atoms, 5 bands, 612 irreducible k-points): 25 s on 4 vCPUs (AMD EPYC).", "Together these used 13 vCPU-minutes."]}}